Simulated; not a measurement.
{"formula": "La2Cu3AgGe4", "space_group": "P-4m2", "property": "plasma frequency and Fermi velocity", "method": {"name": "r²SCAN", "program": "The DFT code and BoltzTraP2 26.3.1", "known_error": "In our tests on 28 metals, its plasma frequencies missed the measured ones by 13% in the median and were mostly too high, most of all in the magnets Fe and FeSn, at 1.7 and 2.6 times the measured."}, "notes": ["BoltzTraP2 interpolated the bands from 4609 irreducible k-points. The sums over the Fermi surface are at 300 K, without spin–orbit coupling. The plasma frequency is Drude's, unscreened. All electrons are taken to have one mean free path λ, which isn't calculated. Correlations that make electrons heavier are left out."], "values": {"plasma_frequency_eV": 4.06, "rms_fermi_velocity_1e5_m_per_s": 5.99, "resistivity_times_mean_free_path_1e-16_ohm_m2": 19.0, "lowest_plasma_frequency_eV": 3.45, "highest_plasma_frequency_eV": 4.33, "resistivity_times_mean_free_path_along_best_axis_1e-16_ohm_m2": 16.3, "resistivity_times_mean_free_path_along_worst_axis_1e-16_ohm_m2": 28.3}, "structure": {"cell": {"a": 4.319, "c": 10.096}, "sites": [["La", "2g", 0, 0.5, 0.2559], ["Cu", "1a", 0, 0, 0], ["Cu", "2g", 0, 0.5, 0.6205], ["Ag", "1b", 0.5, 0.5, 0], ["Ge", "1c", 0.5, 0.5, 0.5], ["Ge", "1d", 0, 0, 0.5], ["Ge", "2g", 0, 0.5, 0.8603]], "relaxed_in": "r²SCAN", "starting_structure": "a calculated one from the Alexandria database"}, "ground_state": {"method": "r²SCAN", "program": "dft", "energy_above_hull_meV_per_atom": 48, "magnetic_order": "none"}, "notes_on_the_results": {"notes": ["The plasma frequency is 4.33 eV in the ab plane and 3.45 along c, with a root mean square of 4.06. On their own k-mesh, these sums have 0.33 states per eV and atom at the Fermi level.", "The resistivity times λ is 16.3 × 10⁻¹⁶ Ω m² in the ab plane and 28.3 along c, with a harmonic mean of 19.0."]}, "run_times": {"this_property": ["r²SCAN single point with band energies (10 atoms, 256 k-points, bands at 50 k-points): 29 s on 4 vCPUs (AMD EPYC).", "r²SCAN single point with band energies, 14 runs (10 atoms, 256 k-points): from 14 s (bands at 126 k-points) to 77 s (bands at 1,153 k-points) on 16 vCPUs, summing to 9.1 min.", "BoltzTraP2, band interpolation and Boltzmann transport, 5 runs (10 atoms): from 4 s (6 bands, 50 irreducible k-points) to 23 s (6 bands, 1,768 irreducible k-points) on 4 vCPUs (AMD EPYC), summing to 45 s.", "BoltzTraP2, band interpolation and Boltzmann transport (10 atoms, 6 bands, 4,609 irreducible k-points): 1.9 min on 32 vCPUs (AMD EPYC).", "Together these used 3.5 vCPU-hours."]}}